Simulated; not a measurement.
{"formula": "CrSi", "space_group": "P2_13", "property": "relaxed structure and ground state", "method": {"name": "HSEsol", "program": "dft", "in_general": "The crystal is relaxed with density functional theory in a plane-wave PAW code, using HSEsol, a hybrid of PBEsol with a quarter of exact exchange at short range, with spin. DFT starts from a learned potential's guess (PET-MAD or PET-OMat) where that lies near the starting structure, and from the starting structure too where the guess goes far. A few collinear magnetic orders are tried wherever a moment survives, and the relaxation keeps the starting symmetry unless such an order lowers it. All this is at 0 K, for perfectly ordered crystals, without zero-point energy, spin–orbit coupling, a Hubbard U or long-range dispersion forces. Here r²SCAN relaxes each crystal first and searches its magnetic orders. HSEsol then relaxes it again on a coarser k-mesh, and its energy is corrected to the usual mesh by the change that r²SCAN shows between the two. In HSE06, where we tested it, that leaves an error of about 2 meV per atom in an insulator, and up to 20 in a metal. Where both functionals give a crystal no moments and a gap of over 0.15 eV, and r²SCAN shows that the coarser mesh displaces its structure, that is corrected in the same way.", "caveats": ["HSEsol keeps HSE06's screening length, which HSE06's authors chose partly by its agreement with 13 solids' measured band gaps."]}, "notes": ["HSEsol began from r²SCAN's result, and ran on a coarser k-mesh. Its energy is corrected to the usual mesh by the change that r²SCAN shows between the two, which in a metal leaves it uncertain by 5 to 20 meV per atom."], "caution": "Some of these results are doubtful; see the notes after them.", "values": {"volume_Å3_per_atom": 12.27, "density_g_per_cm3": 5.42, "formation_energy_eV_per_atom": -0.083, "band_gap_eV": 0.0, "magnetic_order": "ferrimagnetic", "net_spin_moment_μB_per_formula_unit": 0.52, "largest_atomic_spin_moment_μB": 2.85}, "structure": {"cell": {"a": 4.613}, "sites": [["Cr", "4a", 0.1113, 0.1113, 0.1113], ["Si", "4a", 0.4038, 0.4038, 0.4038]], "relaxed_in": "HSEsol", "starting_structure": "a measured one from the Crystallography Open Database", "before_relaxation": {"space_group": "P2_13", "cell": {"a": 4.62}, "sites": [["Cr", "4a", 0.114, 0.114, 0.114], ["Si", "4a", 0.404, 0.404, 0.404]]}}, "measured": ["Measured at an unlisted temperature: a = 4.620 Å (Arkiv foer Kemi, Mineralogi och Geologi, A 11, 1, 1934; COD 1010034). Cells that old were often given in kX units, and so may be 0.2% too short. The relaxed volume is 0.5% smaller. In the measured cell, the relaxed fractional coordinates put every atom within 0.03 Å of its measured place."], "notes_on_the_results": {"notes": ["Relaxed CrSi: space group P2_13, 8 atoms in the primitive cell, 12.27 Å³ per atom, 5.42 g/cm³", "Neighbours: Cr has 7 Si (1 at 2.34, 3 at 2.43 and 3 at 2.56 Å) and 6 Cr at 2.83 Å. Si has 7 Cr (1 at 2.34, 3 at 2.43 and 3 at 2.56 Å). The shortest Si–Si distance is 2.85 Å.", "Formation energy: −0.083 eV per atom, from antiferromagnetic bcc Cr (space group Im-3m) and Si (space group Fd-3m).", "Magnetism: undecided, since the lowest states are too close to rank with confidence. One has opposed spins and no net moment, and the results here are for another, which is ferrimagnetic, with a net moment of 0.52 μB per formula unit (μ₀M = 0.249 T). That doubt is from r²SCAN's search. Spins are opposed in half of the Cr–Cr pairs at 2.83 Å. The moments within atomic spheres, whose radii are about 0.4 of each atom's shortest bond and so grow with it, are Cr 1.76 and −2.85; Si −0.07 and −0.10 μB. r²SCAN searched the magnetic orders from 15 collinear starts, and its best with opposed spins was then relaxed in HSEsol, as were parallel spins. In HSEsol it lies 28 meV per Cr below them, give or take 40 on these k-meshes, which is too little to rank them. In r²SCAN itself, the best order with opposed spins lies 21 meV per Cr below parallel spins.", "The d or f electrons can settle in several states. Started with a U on them, they end 21 meV per atom lower than from the usual start, before HSEsol moves any atom, and that state is given. The U itself isn't in the result. In a magnetic alloy or element, HSEsol has several states of the d orbitals, and one of lower symmetry may lie below this one. In our tests in HSE06 one did in four of eight such metals, by 0.04 to 0.21 eV per atom. Opposed spins can themselves lower the symmetry and reach such a state, so the difference between the two orders may be off by as much.", "This state strains the crystal by up to 1.2% and shifts atoms by up to 0.07 Å, which is averaged out in the structure above.", "r²SCAN had relaxed the crystal to 12.33 Å³ per atom.", "Band gap (HSEsol): none, so it is a metal."], "on_the_method": {"caveats": ["The U itself isn't in the result. In a magnetic alloy or element, HSEsol has several states of the d orbitals, and one of lower symmetry may lie below this one. In our tests in HSE06 one did in four of eight such metals, by 0.04 to 0.21 eV per atom. Opposed spins can themselves lower the symmetry and reach such a state, so the difference between the two orders may be off by as much.", "Its ground state is ferrimagnetic by opposed spins, unequal in size or number, on sites that are all alike in the starting structure."]}}, "run_times": {"this_calculation": ["r²SCAN single point, 23 runs: from 4 s (8 atoms, 128 k-points, spin-polarised) to 39 s (16 atoms, 216 k-points, spin-polarised, light settings) on 4 vCPUs, summing to 7.7 min.", "r²SCAN single point, 3 runs (spin-polarised): from 15 s (8 atoms, 896 k-points) to 21 s (8 atoms, 1,024 k-points) on 16 vCPUs, summing to 55 s.", "r²SCAN single point, 2 runs (16 atoms, 512 k-points, spin-polarised): 4 s each on one H100 GPU.", "r²SCAN relaxation, 4 runs (spin-polarised): from 21 s to 83 s (both of those: 8 atoms, 432 k-points, 6 steps) on 4 vCPUs, summing to 3.6 min.", "r²SCAN relaxation (16 atoms, 196 k-points, spin-polarised, 7 steps): 5 s on one H100 GPU.", "r²SCAN relaxation, 3 runs (spin-polarised): from 34 s (8 atoms, 432 k-points, 7 steps) to 1.8 min (16 atoms, 196 k-points, 7 steps) on 16 vCPUs, summing to 3.0 min.", "HSEsol single point, 6 runs (8 atoms, 128 k-points, spin-polarised): 25 s to 1.8 min each on 16 vCPUs (AMD EPYC), summing to 5.9 min.", "HSEsol relaxation, 2 runs (8 atoms, 128 k-points, spin-polarised): 2.1 min (4 steps) and 3.6 min (5 steps) on 16 vCPUs (AMD EPYC).", "Together these used 4.9 vCPU-hours and 13 s of an H100."]}}